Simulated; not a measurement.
{"formula": "KSrCrO4", "space_group": "Pnma", "property": "refractive index and optical absorption", "method": {"name": "r²SCAN+U by independent particles, moved to HSE06's gap, without excitons, local fields, phonons or spin–orbit coupling", "program": "dft", "known_error": "We have no test on magnets, and in our tests on 54 other crystals with direct gaps over 1.2 eV, it missed the refractive index measured below the gap by 3% on average."}, "notes": ["HSE06 can hold up moments and open a false gap in a compound that is really a metal, as many with one d electron or a mixed valence are.", "The onsets share the error of HSE06's gap. In our tests on 44 magnetic insulators of 3d metals, HSE06 missed the measured gap, mostly an edge of absorption, by 0.7 eV on average, and was usually too wide.", "The remaining notes are on the crystal's structure and ground state.", "r²SCAN+U can choose the wrong magnetic order, or give one to a crystal that really has none."], "caution": "Some of these results are doubtful; see the notes after them.", "structure": {"cell": {"a": 7.418, "b": 5.746, "c": 9.977}, "sites": [["K", "4c", 0.1517, 0.25, 0.0801], ["Sr", "4c", 0.4973, 0.25, 0.8026], ["Cr", "4c", 0.2234, 0.25, 0.4173], ["O", "4c", 0.3111, 0.25, 0.5755], ["O", "4c", 0.4984, 0.25, 0.0637], ["O", "8d", 0.2091, 0.5102, 0.8309]], "relaxed_in": "r²SCAN+U (U = 1 eV on Cr)", "starting_structure": "a calculated one from the Materials Cloud three-dimensional crystals database, as copied in the data set Massive Atomic Diversity"}, "values": {"refractive_index_at_long_wavelengths": 1.87, "electronic_permittivity": 3.5, "refractive_index_at_589_nm": 1.96, "refractive_index_at_589_nm_by_polarisation": {"along a": 1.94, "along b": 2.0, "along c": 1.95}, "birefringence_at_long_wavelengths": 0.013, "birefringence_at_589_nm": 0.06, "abbe_number": null, "onset_of_direct_absorption_at_1_per_μm_eV": 2.24, "onset_above_band_gap_eV": 0.15, "onset_of_direct_absorption_at_10_per_μm_eV": 4.06, "direct_absorption_at_589_nm_per_μm": 0.007, "efficiency_of_an_ideal_solar_cell_0.5_μm_thick_by_direct_absorption_percent": 11.2}, "ground_state": {"method": "r²SCAN+U", "program": "dft", "energy_above_hull_meV_per_atom": 6, "magnetic_order": "ferromagnetic", "kind_of_order_is_decided_in_this_method": false}, "notes_on_the_results": {"notes": ["Every transition is moved up by 1.76 eV, which makes the least direct gap 2.09 eV, as in HSE06. That is also its band gap.", "The transition across r²SCAN+U's least direct gap, at Γ, is forbidden or nearly so: its Kane energy 2|p|²/m is under 0.01 eV. No transition at that point up to 3.0 eV higher has a mean Kane energy of 1 eV.", "Some polarisation reaches 1 per μm at 2.18 eV, and at 2.45 eV all of them do, a spread of 0.27 eV. By axis, it is first reached at 2.45 eV along a, 2.18 eV along b and 2.33 eV along c.", "Up to 9 eV, the mean ε₂, smoothed, has 6 peaks, of which the lowest in energy and the most prominent are 0.68 at 2.6 eV, 1.6 at 5.2 eV, 1.8 at 6.2 eV and 4.3 at 7.2 eV.", "Light of 589 nm lies above the direct gap, so the index there is the real part of a complex one, which we haven't tested and which can change fast with the wavelength. The mean index rises by 0.0449 from 656 to 486 nm, for an Abbe number of 21.5, which doesn't count, since the crystal absorbs at or near those wavelengths.", "Sunlight (AM1.5G) offers 12.6 mA/cm² above the band gap of 2.09 eV, of which a film 500 nm thick on a mirror, with no reflection at its front, absorbs 6.9. With only the radiative loss of a perfect absorber with that gap, a film's efficiency would be 11.2%. That is as uncertain as the absorption near the edge.", "The shift exceeds the gap that it corrects, so the strength of the absorption near the edge is uncertain. Where that absorption is strong, the index is uncertain too, even at long wavelengths. In a magnet one shift for all transitions is crude, and those within an ion's own shell, which colour many such crystals, are missing.", "The remaining notes are on the crystal's structure and ground state.", "The crystal lies 6 meV per atom above another structure of this formula, one built by analogy with a form of KSrVO₄, in space group P2_12_12_1.", "The magnetic order is undecided, since the lowest states are too close to rank with confidence.", "The gap depends on the order: in r²SCAN+U and on the same k-points, another state, with opposed spins and no net moment, has a gap that is 0.31 eV wider.", "In our tests on oxides of tetravalent or pentavalent Cr, so narrow a gap in r²SCAN with a U was typically a quarter of HSE06's. So it may be several times too narrow, though the only one that we could set against measurement was too wide."]}, "run_times": {"this_property": ["HSE06 single point with band energies (28 atoms, 24 k-points, bands at 4 k-points, spin-polarised): 1.9 min on 16 vCPUs (AMD EPYC).", "r²SCAN+U single point with independent-particle optics, 2 runs (28 atoms, 96 k-points, spin-polarised): 64 s (1 k-point for the optics, 73 empty bands) and 23 min (129 empty bands) on 16 vCPUs (AMD EPYC).", "Together these used 7.0 vCPU-hours."]}}